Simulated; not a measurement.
{"formula": "ScPtGa2", "space_group": "Cmcm", "property": "surface energy and work function", "of": {"face": "(0 2 1)", "termination": "Sc, with 2 Ga at 0.85 Å beneath it as cut"}, "method": {"name": "r²SCAN on a slab", "program": "dft", "known_error": "In our r²SCAN tests, work functions were 0.2 eV too low on average and up to 0.7 (37 faces of 16 crystals), and five elements' mean surface energies within 21% of measurement; compounds' are untested."}, "notes": ["The surface stress is rough: in our test on one face of a metal, it went from 0.8 to 1.9 N/m with the mesh and the thickness.", "The slab is bare and stoichiometric. A learned potential (PET-OMat) chose its cut and starting positions, from which r²SCAN relaxed it. A reconstruction may have been missed, and no other thickness was tried.", "The values leave out spin–orbit coupling."], "structure": {"cell": {"a": 4.227, "b": 9.757, "c": 6.54}, "sites": [["Sc", "4c", 0, 0.0839, 0.25], ["Pt", "4c", 0, 0.7972, 0.25], ["Ga", "8f", 0, 0.3714, 0.0489]], "relaxed_in": "r²SCAN", "starting_structure": "a calculated one from the Alexandria database", "slab": {"atoms": 24, "thickness_A": 11.7, "surface_cell": {"a": 4.23, "b": 8.43, "gamma": 75.5}}}, "values": {"surface_energy_J_per_m2": 1.52, "work_function_eV": 3.92, "tensile_surface_stress_averaged_over_directions_N_per_m": 1.1, "outer_atoms_move_out_from_slab_middle_A": {"Sc": -0.32}}, "ground_state": {"method": "r²SCAN", "program": "dft", "energy_above_hull_meV_per_atom": 0, "magnetic_order": "none"}, "notes_on_the_results": {"notes": ["The cut breaks 23.2 Sc–Ga (2.91 to 3.10 Å), 11.6 Sc–Pt (2.97 Å), 5.8 Pt–Ga (2.55 Å), 2.9 Ga–Ga (2.59 Å) and 2.9 Sc–Sc (3.66 Å) bonds per nm², for the two new faces together."]}, "run_times": {"this_property": ["The learned potential PET-OMat, first guess at the structure, which DFT may not use (8 atoms): 8 s on 4 vCPUs (AMD EPYC).", "The learned potential PET-OMat, screening and relaxations of candidate slabs, 4 runs (at most 112 atoms): from 41 s (1 face) to 3.2 min (13 faces) on 16 vCPUs (AMD EPYC), summing to 5.4 min.", "r²SCAN relaxation in a fixed cell, 4 runs (cell with vacuum): from 19 s (16 atoms, 81 k-points, 5 steps) to 29 s (24 atoms, 45 k-points, 6 steps) on 16 vCPUs, summing to 95 s.", "r²SCAN single point, 7 runs: from 11 s (8 atoms, 1,690 k-points) to 27 s (24 atoms, 117 k-points, cell with vacuum) on 16 vCPUs, summing to 2.2 min.", "Together these used 2.5 vCPU-hours.", "These runs were for 4 cuts of its faces together."]}}